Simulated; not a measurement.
{"material": "amorphous Si₀.₉Al₀.₁O₁.₉₅ on InGaAs₂", "family": "amorphous insulators on silicon, germanium and other cubic channels", "design": {"channel": "InGaAs2", "host": "Si", "guest": "Al", "share": 0.1, "nitrogen": 0}, "what": "one periodic stack of amorphous Si₀.₉Al₀.₁O₁.₉₅ and InGaAs₂(001), with two interfaces", "formula": "Al6Ga24In24As40O119Si49", "method": "A stack is periodic, with two abrupt interfaces on InGaAs₂(001), and has no native oxide, interlayer, hydrogen or fixed charge. Both of the channel's faces end in Ga and In. The insulator has just enough extra anions to take the electrons of the faces' cut bonds. The channel is an unstrained, ordered cell of eight atoms, and not a random alloy. The insulator was melted and quenched between the faces by the learned potential PET-MAD, with every mass set to 25 u, under restraints that keep the channel whole, its back bonds free of anions, the anions apart and the film unpolarised. Then r²SCAN relaxed it for up to about eight steps at one k-point, with the channel's inner planes held, and lined up the two sides by the potentials at their atoms. The insulator's edges are medians over 6 cells of the glass alone, which PET-MAD quenched and r²SCAN relaxed. They are from PBE0 with 1/ε∞ of exact exchange, in one snapshot of PET-MAD's zero-point and 300 K vibrations. The channel's edges are HSE06's at r²SCAN's lattice, with the valence edge raised as spin–orbit coupling raises r²SCAN's. The code is our DFT code, but for the channel's lattice and spin–orbit shift and the glass's ε∞, which are VASP's.", "check_against_measurements": {"summary": "This method failed its check, against internal photoemission from one group on 12 channels and photoemission from seven groups on silicon. Between channels, a change in the insulator's conduction edge over the channel's valence edge was 0.68 eV off (root mean square), where 0.5 was allowed and predicting no change gives 0.70. A change of insulator was 0.69 eV off for electrons, against 0.64, and 0.87 for holes, against 0.92. Without silica, both were about twice as far off as predicting no change. Against internal photoemission, the conduction edges of insulators other than silica lay 0.5 eV too low on silicon, on average, and 0.5 eV too high on germanium. Barriers for holes were 0.7 eV too high on average, and Al₂O₃'s and HfO₂'s on silicon 0.9 to 2.3 eV too high. Nine of the alloy channels weren't compared, SiGe among them. The channel's gap, which the barrier for electrons subtracts, is unchecked, as are the density, the permittivity and the bonds.", "properties": {}}, "caveats": ["The potential feels no long-range field, and it sets where the ions near the interface end up, and so the interface's dipole. Melting eight pairs again in r²SCAN moved their mean barriers by up to 0.7 eV, and the standard errors leave that out.", "A stack has a gap if r²SCAN gives it over 0.3 eV at its one k-point. The others are averaged in, and the mean is unsound if they are the majority.", "By our own rule, a cell is partly crystallised if its cations' strongest Bragg peak is over half a perfect crystal's. Glassy ones have 0.15 to 0.4 of it, and some lie between.", "The hybrid's gaps of these glasses can miss those of real films by about 2 eV either way. Silica's is 9.9 eV against a measured 8.9 (Afanas'ev and Stesmans, 2000)."], "this_stack": {"electron_barrier_ev": 3.961, "hole_barrier_ev": 4.838, "r2scan_gap_at_one_k_point_ev": 0.407}, "mean_of_all_stacks": {"electron_barrier_ev": 4.915, "hole_barrier_ev": 3.881, "percent_with_a_gap": 90.0}, "partly_crystallised": false, "strongest_bragg_peak_of_the_cations": 0.18, "mean_atom_of_the_channel_faces": {"bonds_to_insulator_anions": 2.0, "bonds_to_insulator_cations": 0.188, "bonds_along_the_face": 0.125, "share_with_under_four_bonds": 0.188}, "largest_force_left_ev_angstrom": 0.121, "quench_ps": 13.8, "structure_from_learned_potential": {"lattice_angstrom": [[11.782, 0.0, 0.0], [0.0, 11.782, 0.0], [0.0, 0.0, 35.117]], "sites_fractional": [["Ga", 0.828, 0.9952, 0.4332], ["In", 0.293, 0.2699, 0.4317], ["Ga", 0.0051, 0.4892, 0.4168], ["In", 0.2996, 0.8223, 0.4136], ["Ga", 0.5395, 0.9874, 0.416], ["In", 0.7058, 0.2376, 0.4286], ["Ga", 0.4778, 0.4985, 0.4163], ["In", 0.7897, 0.7826, 0.4159], ["As", 0.1306, 0.3633, 0.3809], ["As", 0.4025, 0.1344, 0.3822], ["As", 0.1109, 0.8987, 0.3777], ["As", 0.3812, 0.6413, 0.3772], ["As", 0.6159, 0.3846, 0.3792], ["As", 0.8689, 0.1443, 0.3792], ["As", 0.631, 0.8649, 0.3693], ["As", 0.9046, 0.6322, 0.3776], ["Ga", 0.0008, 0.2508, 0.3378], ["In", 0.2587, 0.0107, 0.3379], ["Ga", 0.0194, 0.7616, 0.3357], ["In", 0.2487, 0.5027, 0.3372], ["Ga", 0.503, 0.2568, 0.3366], ["In", 0.7568, 0.0107, 0.3345], ["Ga", 0.5023, 0.7495, 0.3336], ["In", 0.7569, 0.5081, 0.3375], ["As", 0.1151, 0.125, 0.2936], ["As", 0.385, 0.375, 0.2936], ["As", 0.1151, 0.625, 0.2936], ["As", 0.385, 0.875, 0.2936], ["As", 0.6151, 0.125, 0.2936], ["As", 0.885, 0.375, 0.2936], ["As", 0.6151, 0.625, 0.2936], ["As", 0.885, 0.875, 0.2936], ["Ga", 0.0, 0.0, 0.2516], ["In", 0.25, 0.25, 0.2516], ["Ga", 0.0, 0.5, 0.2516], ["In", 0.25, 0.75, 0.2516], ["Ga", 0.5, 0.0, 0.2516], ["In", 0.75, 0.25, 0.2516], ["Ga", 0.5, 0.5, 0.2516], ["In", 0.75, 0.75, 0.2516], ["As", 0.1151, 0.375, 0.2097], ["As", 0.385, 0.125, 0.2097], ["As", 0.1151, 0.875, 0.2097], ["As", 0.385, 0.625, 0.2097], ["As", 0.6151, 0.375, 0.2097], ["As", 0.885, 0.125, 0.2097], ["As", 0.6151, 0.875, 0.2097], ["As", 0.885, 0.625, 0.2097], ["Ga", 0.0, 0.25, 0.1677], ["In", 0.25, 0.0, 0.1677], ["Ga", 0.0, 0.75, 0.1677], ["In", 0.25, 0.5, 0.1677], ["Ga", 0.5, 0.25, 0.1677], ["In", 0.75, 0.0, 0.1677], ["Ga", 0.5, 0.75, 0.1677], ["In", 0.75, 0.5, 0.1677], ["As", 0.1151, 0.125, 0.1258], ["As", 0.385, 0.375, 0.1258], ["As", 0.1151, 0.625, 0.1258], ["As", 0.385, 0.875, 0.1258], ["As", 0.6151, 0.125, 0.1258], ["As", 0.885, 0.375, 0.1258], ["As", 0.6151, 0.625, 0.1258], ["As", 0.885, 0.875, 0.1258], ["Ga", 0.9964, 0.9993, 0.0851], ["In", 0.2425, 0.2583, 0.0875], ["Ga", 0.9973, 0.4989, 0.0816], ["In", 0.26, 0.7408, 0.0871], ["Ga", 0.498, 0.0032, 0.0859], ["In", 0.7496, 0.2505, 0.082], ["Ga", 0.518, 0.4835, 0.0881], ["In", 0.7507, 0.7532, 0.0831], ["As", 0.1027, 0.3575, 0.0421], ["As", 0.3834, 0.1396, 0.0486], ["As", 0.1489, 0.8997, 0.052], ["As", 0.3945, 0.6013, 0.051], ["As", 0.6452, 0.408, 0.0403], ["As", 0.8724, 0.104, 0.0397], ["As", 0.61, 0.8811, 0.0436], ["As", 0.9102, 0.6604, 0.0384], ["Ga", 0.0074, 0.2052, 0.9995], ["In", 0.2452, 0.0363, 0.0023], ["Ga", 0.0885, 0.7719, 0.0047], ["In", 0.2533, 0.4861, 0.0119], ["Ga", 0.5261, 0.2574, 0.0213], ["In", 0.7484, 0.9712, 0.9914], ["Ga", 0.4943, 0.7347, 0.0128], ["In", 0.789, 0.6398, 0.9787], ["O", 0.5824, 0.6092, 0.7673], ["O", 0.5268, 0.5482, 0.4653], ["Si", 0.0926, 0.8012, 0.6634], ["O", 0.83, 0.2925, 0.474], ["Si", 0.3022, 0.657, 0.5468], ["O", 0.7476, 0.8217, 0.9563], ["O", 0.5813, 0.1864, 0.9802], ["Al", 0.2772, 0.9547, 0.8057], ["Si", 0.6439, 0.7403, 0.6383], ["Si", 0.6576, 0.6731, 0.5606], ["O", 0.3297, 0.1285, 0.6247], ["O", 0.0083, 0.0582, 0.7087], ["O", 0.7708, 0.7533, 0.5572], ["Si", 0.9183, 0.3839, 0.6984], ["O", 0.3837, 0.0435, 0.559], ["O", 0.0134, 0.9884, 0.5736], ["Si", 0.5028, 0.2301, 0.5001], ["O", 0.1835, 0.8574, 0.5854], ["O", 0.9251, 0.9881, 0.9367], ["Si", 0.5021, 0.1765, 0.8665], ["O", 0.2493, 0.4795, 0.9539], ["Si", 0.8741, 0.3034, 0.9281], ["O", 0.7933, 0.3447, 0.6875], ["O", 0.9749, 0.4718, 0.6704], ["O", 0.9852, 0.6019, 0.8695], ["O", 0.0518, 0.5064, 0.6027], ["Si", 0.3894, 0.3171, 0.8004], ["Si", 0.188, 0.8107, 0.9181], ["O", 0.357, 0.6257, 0.7778], ["Si", 0.6449, 0.1289, 0.6296], ["Si", 0.6967, 0.6535, 0.7875], ["O", 0.3911, 0.1476, 0.492], ["O", 0.1891, 0.0697, 0.9154], ["Si", 0.6981, 0.1896, 0.5505], ["Si", 0.2985, 0.1396, 0.7456], ["O", 0.7399, 0.3051, 0.9415], ["O", 0.6742, 0.056, 0.4351], ["Si", 0.8416, 0.7856, 0.5947], ["O", 0.4141, 0.515, 0.6444], ["O", 0.175, 0.6025, 0.5515], ["O", 0.1921, 0.7971, 0.4576], ["O", 0.0974, 0.88, 0.8947], ["O", 0.02, 0.5447, 0.7985], ["O", 0.2186, 0.2434, 0.8739], ["Si", 0.0836, 0.5615, 0.8394], ["O", 0.8711, 0.44, 0.5427], ["O", 0.8077, 0.1885, 0.8335], ["O", 0.6888, 0.9523, 0.7292], ["Si", 0.932, 0.5395, 0.907], ["O", 0.674, 0.7124, 0.4507], ["O", 0.7247, 0.0817, 0.9404], ["O", 0.1923, 0.5199, 0.6616], ["O", 0.7197, 0.1303, 0.5917], ["Si", 0.2946, 0.4507, 0.64], ["O", 0.3942, 0.1041, 0.881], ["O", 0.1939, 0.6405, 0.8324], ["O", 0.1799, 0.2879, 0.4738], ["Si", 0.2855, 0.8097, 0.6113], ["Si", 0.7624, 0.9103, 0.7656], ["O", 0.9004, 0.9185, 0.7563], ["Si", 0.3078, 0.0854, 0.5228], ["O", 0.2143, 0.1754, 0.5382], ["O", 0.4598, 0.2772, 0.8383], ["Si", 0.2075, 0.8481, 0.4987], ["O", 0.6718, 0.6505, 0.8323], ["O", 0.3316, 0.1407, 0.7008], ["O", 0.5622, 0.2562, 0.4603], ["O", 0.7387, 0.9923, 0.8009], ["O", 0.9705, 0.4834, 0.4649], ["O", 0.6412, 0.8619, 0.66], ["O", 0.3214, 0.8483, 0.9161], ["O", 0.3101, 0.8187, 0.8137], ["O", 0.8529, 0.9086, 0.685], ["O", 0.8926, 0.1851, 0.9049], ["Si", 0.9058, 0.487, 0.7817], ["O", 0.2248, 0.0426, 0.8392], ["Si", 0.6222, 0.7766, 0.9419], ["Si", 0.2841, 0.1925, 0.6613], ["Si", 0.7318, 0.0745, 0.8371], ["O", 0.0594, 0.8352, 0.708], ["O", 0.5868, 0.731, 0.5963], ["Si", 0.91, 0.2557, 0.8124], ["Si", 0.021, 0.1456, 0.67], ["O", 0.7853, 0.4037, 0.6167], ["O", 0.037, 0.9135, 0.6429], ["Si", 0.1511, 0.4807, 0.5709], ["O", 0.6188, 0.4575, 0.6697], ["Al", 0.4235, 0.4684, 0.4934], ["O", 0.6882, 0.5455, 0.5735], ["Si", 0.157, 0.5773, 0.9475], ["Si", 0.0637, 0.8612, 0.5636], ["O", 0.8052, 0.5769, 0.7762], ["O", 0.2982, 0.7735, 0.523], ["O", 0.9121, 0.0775, 0.4663], ["Si", 0.0647, 0.5467, 0.6463], ["Si", 0.9562, 0.9232, 0.7144], ["Si", 0.1591, 0.3194, 0.842], ["O", 0.9494, 0.305, 0.966], ["O", 0.5365, 0.8836, 0.9436], ["O", 0.3774, 0.7967, 0.9864], ["O", 0.3897, 0.2166, 0.769], ["O", 0.425, 0.9148, 0.4387], ["O", 0.2468, 0.9799, 0.5024], ["O", 0.1516, 0.6356, 0.9914], ["Si", 0.2538, 0.1099, 0.8781], ["O", 0.1885, 0.674, 0.917], ["O", 0.0912, 0.0872, 0.9801], ["O", 0.7084, 0.0711, 0.6658], ["Si", 0.8919, 0.1809, 0.4946], ["Si", 0.6431, 0.6152, 0.4796], ["O", 0.0819, 0.8411, 0.5195], ["Si", 0.1346, 0.2674, 0.5157], ["O", 0.4571, 0.3467, 0.5179], ["O", 0.3787, 0.5632, 0.5275], ["O", 0.1714, 0.1906, 0.7506], ["Al", 0.0765, 0.9889, 0.933], ["O", 0.3671, 0.4265, 0.4467], ["Si", 0.7649, 0.4313, 0.5708], ["Si", 0.4066, 0.0343, 0.6037], ["Si", 0.3994, 0.8882, 0.9521], ["Si", 0.5133, 0.5418, 0.6745], ["O", 0.8216, 0.5999, 0.9246], ["Al", 0.5573, 0.6706, 0.8602], ["O", 0.4523, 0.5314, 0.7158], ["O", 0.1269, 0.4435, 0.8581], ["O", 0.9401, 0.1081, 0.6361], ["O", 0.4536, 0.4283, 0.784], ["O", 0.3044, 0.3271, 0.6606], ["O", 0.5991, 0.6718, 0.5199], ["Si", 0.8388, 0.0606, 0.9118], ["Si", 0.4602, 0.5485, 0.7612], ["O", 0.2261, 0.7908, 0.6537], ["O", 0.8655, 0.3857, 0.8096], ["O", 0.5989, 0.101, 0.8449], ["O", 0.6892, 0.325, 0.5564], ["Si", 0.6473, 0.2039, 0.941], ["O", 0.5669, 0.222, 0.9047], ["O", 0.9361, 0.4275, 0.7411], ["O", 0.9005, 0.4063, 0.8994], ["O", 0.8046, 0.142, 0.5275], ["O", 0.0351, 0.6792, 0.6549], ["O", 0.0288, 0.5367, 0.9401], ["O", 0.9899, 0.2578, 0.6977], ["O", 0.5318, 0.061, 0.6194], ["O", 0.2564, 0.3429, 0.8097], ["O", 0.1356, 0.8593, 0.9617], ["O", 0.2608, 0.4385, 0.5961], ["O", 0.0056, 0.221, 0.5155], ["Al", 0.0318, 0.1796, 0.7424], ["O", 0.5724, 0.6642, 0.668], ["O", 0.6008, 0.6797, 0.9764], ["O", 0.6039, 0.7133, 0.903], ["Si", 0.7052, 0.3673, 0.652], ["O", 0.3016, 0.0123, 0.7622], ["O", 0.7364, 0.5189, 0.485], ["Si", 0.719, 0.9469, 0.6839], ["O", 0.8325, 0.9192, 0.6086], ["O", 0.1262, 0.3829, 0.541], ["O", 0.7812, 0.7158, 0.6302], ["O", 0.6262, 0.2582, 0.6436], ["Si", 0.9516, 0.985, 0.6143], ["O", 0.3352, 0.6969, 0.5912], ["O", 0.9749, 0.7707, 0.5835], ["O", 0.7868, 0.0072, 0.8735], ["O", 0.9214, 0.1929, 0.7719], ["O", 0.0393, 0.2586, 0.8294], ["Al", 0.857, 0.4386, 0.4923], ["O", 0.3732, 0.0138, 0.9657], ["O", 0.4191, 0.6549, 0.8487], ["O", 0.7276, 0.7822, 0.7752], ["O", 0.3794, 0.9066, 0.6181], ["O", 0.5802, 0.1567, 0.5302], ["Si", 0.319, 0.6836, 0.8181], ["O", 0.1478, 0.1652, 0.6591]]}, "structure_after_r2scan": {"lattice_angstrom": [[11.782, 0.0, 0.0], [0.0, 11.782, 0.0], [0.0, 0.0, 35.117]], "sites_fractional": [["Ga", 0.7738, 0.9522, 0.448], ["In", 0.2693, 0.2628, 0.4258], ["Ga", 0.998, 0.4829, 0.4172], ["In", 0.2878, 0.8006, 0.4133], ["Ga", 0.5135, 0.983, 0.4122], ["In", 0.6905, 0.2196, 0.4305], ["Ga", 0.4709, 0.478, 0.4176], ["In", 0.7549, 0.7559, 0.4167], ["As", 0.1204, 0.3625, 0.3783], ["As", 0.3901, 0.13, 0.3801], ["As", 0.1045, 0.8922, 0.3793], ["As", 0.383, 0.6272, 0.377], ["As", 0.6147, 0.3701, 0.3786], ["As", 0.8673, 0.1471, 0.3784], ["As", 0.6225, 0.8648, 0.3682], ["As", 0.8985, 0.6299, 0.3793], ["Ga", 0.9967, 0.2473, 0.3356], ["In", 0.2497, 0.002, 0.3376], ["Ga", 0.0132, 0.7595, 0.3359], ["In", 0.2458, 0.4993, 0.3365], ["Ga", 0.4988, 0.2497, 0.3357], ["In", 0.7577, 0.0066, 0.335], ["Ga", 0.4979, 0.7447, 0.3333], ["In", 0.7544, 0.5041, 0.3382], ["As", 0.1151, 0.125, 0.2936], ["As", 0.385, 0.375, 0.2936], ["As", 0.1151, 0.625, 0.2936], ["As", 0.385, 0.875, 0.2936], ["As", 0.6151, 0.125, 0.2936], ["As", 0.885, 0.375, 0.2936], ["As", 0.6151, 0.625, 0.2936], ["As", 0.885, 0.875, 0.2936], ["Ga", 0.0, 0.0, 0.2516], ["In", 0.25, 0.25, 0.2516], ["Ga", 0.0, 0.5, 0.2516], ["In", 0.25, 0.75, 0.2516], ["Ga", 0.5, 0.0, 0.2516], ["In", 0.75, 0.25, 0.2516], ["Ga", 0.5, 0.5, 0.2516], ["In", 0.75, 0.75, 0.2516], ["As", 0.1151, 0.375, 0.2097], ["As", 0.385, 0.125, 0.2097], ["As", 0.1151, 0.875, 0.2097], ["As", 0.385, 0.625, 0.2097], ["As", 0.6151, 0.375, 0.2097], ["As", 0.885, 0.125, 0.2097], ["As", 0.6151, 0.875, 0.2097], ["As", 0.885, 0.625, 0.2097], ["Ga", 0.0, 0.25, 0.1677], ["In", 0.25, 0.0, 0.1677], ["Ga", 0.0, 0.75, 0.1677], ["In", 0.25, 0.5, 0.1677], ["Ga", 0.5, 0.25, 0.1677], ["In", 0.75, 0.0, 0.1677], ["Ga", 0.5, 0.75, 0.1677], ["In", 0.75, 0.5, 0.1677], ["As", 0.1151, 0.125, 0.1258], ["As", 0.385, 0.375, 0.1258], ["As", 0.1151, 0.625, 0.1258], ["As", 0.385, 0.875, 0.1258], ["As", 0.6151, 0.125, 0.1258], ["As", 0.885, 0.375, 0.1258], ["As", 0.6151, 0.625, 0.1258], ["As", 0.885, 0.875, 0.1258], ["Ga", 0.9974, 0.9983, 0.0846], ["In", 0.2433, 0.2568, 0.0863], ["Ga", 0.9987, 0.4962, 0.0808], ["In", 0.2601, 0.7409, 0.0861], ["Ga", 0.4988, 0.0017, 0.0845], ["In", 0.7491, 0.2498, 0.0816], ["Ga", 0.5179, 0.4834, 0.0868], ["In", 0.7493, 0.7542, 0.0818], ["As", 0.1009, 0.3544, 0.0394], ["As", 0.3823, 0.1357, 0.0463], ["As", 0.1453, 0.8949, 0.0496], ["As", 0.3919, 0.5995, 0.0485], ["As", 0.6457, 0.4048, 0.0387], ["As", 0.8685, 0.0993, 0.0389], ["As", 0.6074, 0.878, 0.0397], ["As", 0.9025, 0.6562, 0.0352], ["Ga", 0.0003, 0.2016, 0.9978], ["In", 0.2413, 0.0332, 0.9998], ["Ga", 0.076, 0.7652, 0.0035], ["In", 0.2494, 0.487, 0.0081], ["Ga", 0.5241, 0.2563, 0.0187], ["In", 0.7555, 0.9611, 0.9876], ["Ga", 0.4903, 0.7308, 0.0084], ["In", 0.7807, 0.638, 0.974], ["O", 0.5717, 0.5687, 0.7607], ["O", 0.5305, 0.4888, 0.4679], ["Si", 0.0728, 0.7575, 0.6617], ["O", 0.8155, 0.2755, 0.474], ["Si", 0.2953, 0.6152, 0.5459], ["O", 0.7378, 0.8164, 0.9501], ["O", 0.5529, 0.1967, 0.9729], ["Al", 0.2724, 0.9243, 0.8061], ["Si", 0.625, 0.6989, 0.6321], ["Si", 0.6398, 0.6468, 0.5534], ["O", 0.3184, 0.0904, 0.6208], ["O", 0.9837, 0.0131, 0.7064], ["O", 0.7607, 0.7148, 0.5517], ["Si", 0.9078, 0.3388, 0.6936], ["O", 0.3646, 0.995, 0.5558], ["O", 0.997, 0.9428, 0.5704], ["Si", 0.4805, 0.1904, 0.4991], ["O", 0.1678, 0.8134, 0.5832], ["O", 0.9068, 0.9878, 0.9382], ["Si", 0.4921, 0.1559, 0.8626], ["O", 0.248, 0.4827, 0.9497], ["Si", 0.8612, 0.293, 0.9245], ["O", 0.7845, 0.2967, 0.6814], ["O", 0.9633, 0.4226, 0.6639], ["O", 0.976, 0.5804, 0.8632], ["O", 0.0412, 0.471, 0.5979], ["Si", 0.3724, 0.2842, 0.7942], ["Si", 0.1686, 0.8085, 0.916], ["O", 0.3496, 0.6012, 0.7754], ["Si", 0.6278, 0.0873, 0.6271], ["Si", 0.6805, 0.6092, 0.7849], ["O", 0.3794, 0.099, 0.4889], ["O", 0.1784, 0.0585, 0.9144], ["Si", 0.6788, 0.1568, 0.5487], ["Si", 0.2882, 0.0968, 0.7422], ["O", 0.7276, 0.2998, 0.9379], ["O", 0.6493, 0.0415, 0.4347], ["Si", 0.8265, 0.7421, 0.5905], ["O", 0.4019, 0.4455, 0.642], ["O", 0.1714, 0.5527, 0.5457], ["O", 0.1863, 0.7454, 0.4559], ["O", 0.075, 0.8789, 0.894], ["O", 0.0068, 0.5144, 0.7919], ["O", 0.2086, 0.2207, 0.8691], ["Si", 0.0695, 0.5315, 0.8333], ["O", 0.8482, 0.4127, 0.5425], ["O", 0.793, 0.1544, 0.8275], ["O", 0.6696, 0.907, 0.7277], ["Si", 0.9256, 0.5265, 0.9028], ["O", 0.6276, 0.6542, 0.4358], ["O", 0.7073, 0.0778, 0.9381], ["O", 0.18, 0.4816, 0.6569], ["O", 0.7057, 0.0981, 0.5896], ["Si", 0.275, 0.399, 0.6373], ["O", 0.3864, 0.0885, 0.8807], ["O", 0.1835, 0.605, 0.8271], ["O", 0.1653, 0.2492, 0.4704], ["Si", 0.2676, 0.7678, 0.6104], ["Si", 0.7418, 0.8687, 0.7653], ["O", 0.8789, 0.8737, 0.7546], ["Si", 0.2931, 0.0386, 0.5189], ["O", 0.1989, 0.1293, 0.5335], ["O", 0.4452, 0.2478, 0.8318], ["Si", 0.1958, 0.8007, 0.4969], ["O", 0.6517, 0.592, 0.829], ["O", 0.321, 0.093, 0.697], ["O", 0.5439, 0.2322, 0.4612], ["O", 0.7211, 0.9535, 0.8002], ["O", 0.9689, 0.4538, 0.4648], ["O", 0.6227, 0.8118, 0.6586], ["O", 0.3025, 0.8445, 0.9127], ["O", 0.2996, 0.7877, 0.8141], ["O", 0.8323, 0.8623, 0.6825], ["O", 0.8726, 0.1754, 0.8997], ["Si", 0.894, 0.4519, 0.7761], ["O", 0.2237, 0.017, 0.8385], ["Si", 0.6127, 0.7701, 0.9357], ["Si", 0.2639, 0.1407, 0.6585], ["Si", 0.7164, 0.043, 0.8348], ["O", 0.038, 0.7916, 0.7058], ["O", 0.5727, 0.7083, 0.589], ["Si", 0.8973, 0.2199, 0.8075], ["Si", 0.0041, 0.0955, 0.6672], ["O", 0.7457, 0.3809, 0.6143], ["O", 0.017, 0.8673, 0.6401], ["Si", 0.1399, 0.436, 0.5673], ["O", 0.6007, 0.4099, 0.6748], ["Al", 0.4126, 0.4279, 0.4937], ["O", 0.6556, 0.5144, 0.5642], ["Si", 0.1484, 0.5733, 0.9437], ["Si", 0.0489, 0.8159, 0.561], ["O", 0.7915, 0.54, 0.7708], ["O", 0.2878, 0.7323, 0.5225], ["O", 0.8755, 0.0611, 0.4594], ["Si", 0.0514, 0.5051, 0.6422], ["Si", 0.9334, 0.8778, 0.7127], ["Si", 0.1439, 0.287, 0.8362], ["O", 0.9401, 0.2904, 0.9613], ["O", 0.5225, 0.8728, 0.9357], ["O", 0.3707, 0.7844, 0.9811], ["O", 0.3756, 0.1832, 0.763], ["O", 0.413, 0.8947, 0.4358], ["O", 0.2322, 0.9338, 0.4977], ["O", 0.1391, 0.6301, 0.9874], ["Si", 0.2465, 0.0898, 0.8771], ["O", 0.1694, 0.6722, 0.9128], ["O", 0.0828, 0.081, 0.9784], ["O", 0.6876, 0.0228, 0.6627], ["Si", 0.8717, 0.1573, 0.4919], ["Si", 0.6305, 0.5836, 0.4746], ["O", 0.0694, 0.7942, 0.5169], ["Si", 0.121, 0.2243, 0.5121], ["O", 0.4218, 0.3007, 0.5174], ["O", 0.3838, 0.5307, 0.5274], ["O", 0.1582, 0.1406, 0.7456], ["Al", 0.0617, 0.9856, 0.9341], ["O", 0.3514, 0.4099, 0.4458], ["Si", 0.7358, 0.4026, 0.5679], ["Si", 0.3906, 0.9912, 0.6005], ["Si", 0.3877, 0.8788, 0.9477], ["Si", 0.4941, 0.495, 0.6713], ["O", 0.8205, 0.5952, 0.9203], ["Al", 0.5477, 0.6362, 0.8586], ["O", 0.4272, 0.5099, 0.7111], ["O", 0.1063, 0.4104, 0.8508], ["O", 0.9219, 0.0633, 0.6329], ["O", 0.4328, 0.3954, 0.7766], ["O", 0.2612, 0.2767, 0.6581], ["O", 0.5896, 0.6599, 0.5112], ["Si", 0.8208, 0.0525, 0.9101], ["Si", 0.4442, 0.5188, 0.7567], ["O", 0.2066, 0.7494, 0.6522], ["O", 0.8566, 0.3508, 0.8044], ["O", 0.5834, 0.0728, 0.8412], ["O", 0.6673, 0.2926, 0.5526], ["Si", 0.6321, 0.2013, 0.9365], ["O", 0.5642, 0.2139, 0.8969], ["O", 0.9225, 0.3905, 0.7353], ["O", 0.8877, 0.3952, 0.8956], ["O", 0.7836, 0.1127, 0.5236], ["O", 0.0168, 0.6353, 0.6523], ["O", 0.0261, 0.5199, 0.9344], ["O", 0.9821, 0.2134, 0.6931], ["O", 0.5185, 0.0172, 0.6138], ["O", 0.2384, 0.3075, 0.8028], ["O", 0.1205, 0.8529, 0.9601], ["O", 0.2468, 0.3903, 0.5927], ["O", 0.9918, 0.1774, 0.5109], ["Al", 0.0184, 0.1351, 0.7389], ["O", 0.55, 0.6106, 0.6558], ["O", 0.5926, 0.6737, 0.9703], ["O", 0.6011, 0.7051, 0.8962], ["Si", 0.6832, 0.3271, 0.6512], ["O", 0.2972, 0.9735, 0.7615], ["O", 0.7467, 0.5186, 0.4812], ["Si", 0.6982, 0.9002, 0.6823], ["O", 0.8153, 0.8751, 0.6046], ["O", 0.1079, 0.3369, 0.5386], ["O", 0.7615, 0.6704, 0.6244], ["O", 0.6071, 0.2159, 0.6419], ["Si", 0.9344, 0.94, 0.6113], ["O", 0.3178, 0.6534, 0.5911], ["O", 0.96, 0.7249, 0.5803], ["O", 0.7723, 0.9874, 0.8731], ["O", 0.9065, 0.1582, 0.7667], ["O", 0.0277, 0.2191, 0.8238], ["Al", 0.8508, 0.4205, 0.4921], ["O", 0.3661, 0.004, 0.9626], ["O", 0.409, 0.6209, 0.847], ["O", 0.7057, 0.7423, 0.7765], ["O", 0.3614, 0.8654, 0.6164], ["O", 0.5612, 0.1199, 0.5291], ["Si", 0.3096, 0.6523, 0.8166], ["O", 0.133, 0.0941, 0.6567]]}, "definitions": "The barrier for holes is the channel's valence edge less the insulator's, and that for electrons is the insulator's conduction edge less the channel's. By our own rule, the glass's valence edge passes over one filled level for every 20 anions, which in oxides usually puts it 0.2 to 0.7 eV under the highest, and with nitrogen can put it further. Its conduction edge passes over up to as many empty levels that are spread over fewer than ten atoms.", "run_times": ["r²SCAN and HSE06 on the channel's crystal in our DFT code (8 atoms): 279 s on 16 vCPUs (AMD EPYC).", "melt, quench and vibrations of the glass with PET-MAD, 6 runs (118 atoms): 2,426 to 2,746 s each on 4 vCPUs (AMD EPYC).", "r²SCAN relaxation of the glass in our DFT code, 6 runs (118 atoms): 82 to 181 s each on 16 vCPUs (AMD EPYC, Intel Xeon).", "levels of the glass in our DFT code, once with HSE06 and twice with dielectric-dependent PBE0, 6 runs (118 atoms): 219 to 574 s each on 16 vCPUs (AMD EPYC, Intel Xeon).", "melt and quench of the insulator on the channel with PET-MAD, 10 runs (262 atoms): 736 to 3,142 s each on 16 vCPUs (AMD EPYC, Intel Xeon).", "r²SCAN relaxation of the stack in our DFT code, 10 runs (262 atoms): 263 to 1,569 s each on 16 vCPUs (AMD EPYC, Intel Xeon)."]}